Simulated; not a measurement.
{"formula": "AgNbO3", "space_group": "Cmcm", "property": "electronic permittivity and Born charges", "method": {"name": "HSE06 perturbation theory, with the ions held, on the structure from r²SCAN", "program": "dft", "known_error": "In our tests of HSE06 on 19 crystals without moments, the electronic permittivity was typically 2% from the measured one, and at worst 35% too low."}, "notes": ["Those differ slightly, which adds to the error of any difference between the runs, and can by itself fail a check.", "The indices and the reflectance, at normal incidence, hold well below the gap and above the vibrations, and the polarisability is by Clausius and Mossotti's relation. A single permittivity is a mean over directions, and the single index and the reflectance follow from the mean electronic permittivity. The principal indices are listed lowest first, and the birefringence is their spread.", "Tensors have x along a and y in the plane of a and b, and a Born tensor is that of the atom at its site's listed position, with a row for each direction of the field. An element's sites are numbered in the structure's order.", "The remaining notes are on the crystal's structure and ground state.", "A real form can lie above another if it is made at high pressure or temperature. DFT can also misrank two forms, as r²SCAN puts rutile above anatase, and hcp Co above bcc.", "r²SCAN puts Cu's and Ag's filled d levels too high, so such a compound's gap is typically 0.8 to 1.5 eV too narrow, and can close."], "caution": "Some of these results are doubtful; see the notes after them.", "values": {"electronic_permittivity": 6.27, "refractive_index": 2.5, "principal_refractive_indices": [2.498, 2.507, 2.51], "birefringence": 0.012, "reflectance_below_the_gap": 0.184, "electronic_polarisability_Å3_per_formula_unit": 9.22, "electronic_permittivity_tensor": [[6.24, 0, 0], [0, 6.3, 0], [0, 0, 6.28]], "born_charges_e": [{"site": "Ag1", "mean": 1.47, "tensor": [[1.49, 0, 0], [0, 1.41, 0], [0, 0, 1.51]]}, {"site": "Ag2", "mean": 1.42, "tensor": [[1.3, 0, 0], [0, 1.52, 0], [0, 0, 1.43]]}, {"site": "Nb", "mean": 9.2, "tensor": [[9.14, -0.64, -0.6], [0.73, 9.23, -0.08], [0.62, -0.19, 9.22]]}, {"site": "O1", "mean": -3.56, "tensor": [[-1.84, 0, 0], [0, -7.02, 0], [0, 0.03, -1.81]]}, {"site": "O2", "mean": -3.51, "tensor": [[-6.85, 0, 0], [0, -1.84, -0.03], [0, -0.06, -1.84]]}, {"site": "O3", "mean": -3.57, "tensor": [[-1.84, -0.17, 0], [0.13, -1.84, 0], [0, 0, -7.03]]}]}, "structure": {"cell": {"a": 7.806, "b": 7.87, "c": 7.886}, "sites": [["Ag", "4c", 0, 0.0041, 0.25], ["Ag", "4c", 0, 0.5061, 0.25], ["Nb", "8d", 0.25, 0.25, 0], ["O", "8e", 0.209, 0, 0], ["O", "8f", 0, 0.2889, 0.0343], ["O", "8g", 0.2154, 0.7436, 0.25]], "relaxed_in": "r²SCAN", "starting_structure": "a calculated one from the Materials Project"}, "ground_state": {"method": "r²SCAN", "program": "dft", "energy_above_hull_meV_per_atom": 25, "magnetic_order": "none"}, "notes_on_the_results": {"notes": ["The field's k-mesh was a little too coarse. So HSE06's response is corrected by two thirds of the change that r²SCAN shows from that mesh to a converged one, since HSE06's electronic permittivity changed by about that share in our tests. Uncorrected, the mean electronic permittivity is 6.17.", "Where the gap without exact exchange is narrow or closed, as it is here, HSE06's electronic permittivity can be far off.", "The structure's stability wasn't tested in HSE06. In r²SCAN a vibration at Γ is imaginary, at 195i cm⁻¹.", "The remaining notes are on the crystal's structure and ground state.", "The crystal lies 25 meV per atom above another structure of this formula, one built by analogy in space group C2/m.", "Another structure of this formula, a measured one (COD 1100916) in space group Pbcm, lies 9 meV per atom below the crystal."]}, "run_times": {"this_property": ["HSE06 single point (20 atoms, 32 k-points): 29 s on 16 vCPUs (AMD EPYC).", "HSE06 DFPT permittivity and Born charges with their ground state (20 atoms, 32 k-points): 17 min on 16 vCPUs (AMD EPYC).", "r²SCAN DFPT permittivity and Born charges with their ground state (20 atoms, 32 k-points): 1.9 min on 16 vCPUs (AMD EPYC).", "r²SCAN DFPT permittivity and Born charges with their ground state (20 atoms, 96 k-points, further k-points of its own for the field's response): 70 s on 16 vCPUs (AMD EPYC).", "Together these used 5.5 vCPU-hours."]}}